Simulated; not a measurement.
{"formula": "CaZnH4", "space_group": "Cmcm", "property": "spin–orbit splittings at the band edges", "method": {"name": "r²SCAN with spin–orbit coupling", "program": "dft", "known_error": "In our tests on 11 semiconductors with no atom heavier than tellurium, r²SCAN's split-off energies were typically 5% under the measured ones (in Carrier and Wei, arXiv:cond-mat/0403409), while its gaps are usually too narrow, and its spin splittings have had only one test against measurement (Sakano et al., arXiv:1205.3005)."}, "notes": ["The bands, and so the gap, were made self-consistent with spin–orbit coupling, with no atom moved.", "The crystal has an inversion, which with time reversal keeps every level twofold, so no band's spins are split.", "Coordinates of k are in the reciprocal axes of the conventional cell.", "The remaining notes are on the crystal's structure and ground state.", "The gap in r²SCAN is typically 20 to 30% too narrow, by our tests."], "values": {"r²SCAN_gap_without_the_coupling_eV": 3.4, "r²SCAN_gap_with_the_coupling_eV": 3.4, "valence_top_at": "Γ", "conduction_bottom_at": "near k = (0.78, 0, 0)", "valence_spin_splitting_meV": 0, "valence_spin_splitting_coefficient_α_eV_Å": 0, "conduction_spin_splitting_meV": 0, "conduction_spin_splitting_coefficient_α_eV_Å": 0}, "structure": {"cell": {"a": 6.799, "b": 6.131, "c": 6.969}, "sites": [["Ca", "4c", 0, 0.1432, 0.25], ["Zn", "4c", 0, 0.646, 0.25], ["H", "8f", 0, 0.1806, 0.5719], ["H", "8g", 0.1873, 0.4823, 0.25]], "relaxed_in": "r²SCAN", "starting_structure": "a calculated one, made by putting other elements into a structure from the Materials Project or the Crystallography Open Database and relaxing it with the learned potential PET-OMat"}, "ground_state": {"method": "r²SCAN", "program": "dft", "energy_above_hull_meV_per_atom": 15, "magnetic_order": "none"}, "notes_on_the_results": {"notes": ["Without the coupling, neither edge is a threefold level that lies clear of the other bands, so no split-off energy is given.", "The remaining notes are on the crystal's structure and ground state.", "The crystal lies 15 meV per atom above another structure of this formula, one built by analogy with a form of CaBeH₄, in space group P2_1/c."]}, "run_times": {"this_property": ["r²SCAN+SOC single point with band energies (12 atoms, 72 k-points, with a search for the band edges over many further k-points): 9 s on 16 vCPUs (Intel Xeon)."]}}